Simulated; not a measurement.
{"series": "Core levels of the products of the adsorption of chlorinating gases on Si(100)-(2×1), with one NH₂ and one H on each dimer, and every NH₂ on the same side of the row", "what_changes": "the gas", "about": "These values are gathered from the members' own records, and the series may have further members that aren't given here. A pair of members is compared in the methods that have both. The methods disagree on it if two put it in opposite orders, each by more than any stated margin, and it's otherwise too close to tell if one is within that margin. Signs are counted likewise. A percentage is null where the mean size is within the margin. Agreement between methods doesn't show that they're right.", "quantities": [{"quantity": "Cl 2p3/2 binding energy from the clean face's vacuum level, in eV", "methods_and_checks": ["Plane-wave PAW DFT in VASP 6.6.1, as the difference of total energies with and without a core hole, corrected on a surface for the hole's periodic images. Each functional takes the same structure, which r²SCAN+rVV10 in our DFT code relaxed, mostly from a learned potential's proposal. Each element's binding energies are tied to one measured line, so the functionals' agreement on their size shows little, and it's their changes between members that test them. The runs have a frozen core, and on our test molecules r²SCAN's 2p shifts of Al, Si, P and S were on average 6 to 7% larger than all-electron PySCF's, by up to 0.6 eV, and some metals' were off by as large a share or more. A small shift whose initial- and final-state parts nearly cancel can be off by a larger one. A member with unlike atoms of an element gives the sort that its note names. Unless the quantity names an element, that atom can be of another element from one member to the next, as the one that binds comes first. Outside metals each face has its own zero, its vacuum level, so a change of binding energy between faces includes that of their potentials, and spectra wouldn't show it as it stands. Members can differ in their site and coverage, and their own records have the known errors."], "members": [{"member": "HCl", "note": "2p3/2 of Cl (which has no bond to the surface)", "r²SCAN": 201.19, "HSE06": 201.14, "PBEsol": 201.3}, {"member": "Cl2", "note": "2p3/2 of Cl, bonded to Si of the surface", "r²SCAN": 203.39, "HSE06": 203.37, "PBEsol": 203.34}], "agreement": {"margin": 0.1, "all methods": {"on_each_member's_sign": {"agree": 2, "disagree": 0}, "on_each_pair's_order": {"agree": 1, "disagree": 0}}, "HSE06 against r²SCAN": {"on_each_member's_sign": {"agree": 2, "disagree": 0}, "on_each_pair's_order": {"agree": 1, "disagree": 0}, "mean_difference": -0.035, "mean_absolute_difference_as_percent_of_the_mean_size": 0.0, "mean_absolute_difference_in_changes_between_members_as_percent_of_their_mean_size": 1.4}, "PBEsol against r²SCAN": {"on_each_member's_sign": {"agree": 2, "disagree": 0}, "on_each_pair's_order": {"agree": 1, "disagree": 0}, "mean_difference": 0.03, "mean_absolute_difference_as_percent_of_the_mean_size": 0.0, "mean_absolute_difference_in_changes_between_members_as_percent_of_their_mean_size": 7.3}}}, {"quantity": "shift of the named atom's line from the free molecule's, in eV", "methods_and_checks": ["Plane-wave PAW DFT in VASP 6.6.1, as the difference of total energies with and without a core hole, corrected on a surface for the hole's periodic images. Each functional takes the same structure, which r²SCAN+rVV10 in our DFT code relaxed, mostly from a learned potential's proposal. Each element's binding energies are tied to one measured line, so the functionals' agreement on their size shows little, and it's their changes between members that test them. The runs have a frozen core, and on our test molecules r²SCAN's 2p shifts of Al, Si, P and S were on average 6 to 7% larger than all-electron PySCF's, by up to 0.6 eV, and some metals' were off by as large a share or more. A small shift whose initial- and final-state parts nearly cancel can be off by a larger one. A member with unlike atoms of an element gives the sort that its note names. Unless the quantity names an element, that atom can be of another element from one member to the next, as the one that binds comes first. Outside metals each face has its own zero, its vacuum level, so a change of binding energy between faces includes that of their potentials, and spectra wouldn't show it as it stands. Members can differ in their site and coverage, and their own records have the known errors."], "members": [{"member": "HCl", "note": "2p3/2 of Cl (which has no bond to the surface); counted from free HCl's Cl bonded to H", "r²SCAN": -6.2, "HSE06": -6.25, "PBEsol": -6.09}, {"member": "Cl2", "note": "2p3/2 of Cl, bonded to Si of the surface; counted from free Cl2's Cl bonded to Cl", "r²SCAN": -4.53, "HSE06": -4.52, "PBEsol": -4.57}], "agreement": {"margin": 0.1, "all methods": {"on_each_member's_sign": {"agree": 2, "disagree": 0}, "on_each_pair's_order": {"agree": 1, "disagree": 0}}, "HSE06 against r²SCAN": {"on_each_member's_sign": {"agree": 2, "disagree": 0}, "on_each_pair's_order": {"agree": 1, "disagree": 0}, "mean_difference": -0.02, "mean_absolute_difference_as_percent_of_the_mean_size": 0.6, "mean_absolute_difference_in_changes_between_members_as_percent_of_their_mean_size": 3.6}, "PBEsol against r²SCAN": {"on_each_member's_sign": {"agree": 2, "disagree": 0}, "on_each_pair's_order": {"agree": 1, "disagree": 0}, "mean_difference": 0.035, "mean_absolute_difference_as_percent_of_the_mean_size": 1.4, "mean_absolute_difference_in_changes_between_members_as_percent_of_their_mean_size": 9.0}}}]}